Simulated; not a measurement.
{"material": "amorphous SiO₂/largely crystalline HfO₂ with an oxide layer of 75% Sn and 25% C", "family": "dipole layers between amorphous silica and largely crystalline hafnia", "design": {"dopant": "C", "codopant": "Sn", "share": 75}, "added_cations_1e14_per_cm2": {"C": 1.81, "Sn": 5.44}, "method": "Learned potentials made this structure. NEP89 quenched the two films, and PET-MAD relaxed them, and then, with every mass set to 25 u, melted the middle of the stack at 5000 K, held it at 3200 K for 4.5 ps, cooled it to 1400 K in 9 ps and then to 100 K, and relaxed it. r²SCAN at 500 eV (PAW, Γ point, dipole correction) then relaxed it for up to 12 steps, towards 0.12 eV/Å. Atoms tagged 0 stayed where the potentials put them, and those tagged 2 moved as one body. The undoped stacks' and crystalline oxides' values were calculated beforehand in the DFT code, with the same PAW files. A threshold shift is the vacuum step of a blank, which is the same stack with a layer of HfO₂, less this stack's. In trials with C alone, no chain of bonds joined the silica to the hafnia in 12 of 16 cells. The shift of such a cell is that of two separate faces with the oxide between them, and not of a bonded gate stack. About half of the carbon was free CO₂.", "check_against_measurements": "This method missed its check: for six elements, differences between mean shifts were 0.32 V off, where 0.25 was allowed and predicting no change gives 0.44. That supports a large change's direction, and not its size. The other quantities are unchecked. No measured shift was compared for C. No measured shift was compared for Sn.", "limits": "There is no silicon channel, gate metal or fixed charge, and the layer was put at the interface by hand. The potentials have no explicit long-range electrostatics. PET-MAD's energies favour large dipoles more than r²SCAN's do, so it probably exaggerates differences between layers. The slab's free faces can set its gap. The melt's height is fixed by an assumed volume for each oxide, which the added thickness mostly repeats.", "note": "This is one small glass. Its step scatters from glass to glass by 0.6 to 1.2 V, depending on the layer, so only the mean of many is a prediction. A state's shares are as the DFT code divides it among the atoms, and another division would give other shares.", "zero_of_the_shifts": "The blank only adds HfO₂ to HfO₂, which should shift nothing, yet its vacuum step lies 0.26 ± 0.05 V from that of the stack with no layer, for an unknown cause. So the zero of these shifts is unsure by about that much, and those from the blank were mostly more negative than the measured ones. This layer's mean shift is negative from the blank and positive from the stack with no layer, so the calculation doesn't show which way it moves a threshold.", "threshold_shift_of_all_cells_V": {"mean": -0.036, "standard_error": 0.083, "cells": 109, "mean_from_the_stack_with_no_layer": 0.243}, "r2SCAN": {"vacuum_step_hafnia_less_silica_eV": -0.966, "slab_gap_eV": 2.333, "highest_filled_state_shares": {"O": 0.96, "Si": 0.0, "Hf": 0.04, "Sn": 0.0, "C": 0.0}, "lowest_empty_state_shares": {"O": 0.56, "Si": 0.03, "Hf": 0.02, "Sn": 0.37, "C": 0.01}, "threshold_shift_V": -0.94, "largest_force_left_eV_per_angstrom": 0.545, "dopants": {"C": {"effective_coordination_number": 2.96, "oxygen_bond_angstrom": 1.281, "share_of_its_oxygens_on_Si": 0.0, "share_of_its_oxygens_on_Hf": 0.33}, "Sn": {"effective_coordination_number": 4.51, "oxygen_bond_angstrom": 2.004, "share_of_its_oxygens_on_Si": 0.33, "share_of_its_oxygens_on_Hf": 0.59}}, "Si_O_Si_bridges": 40, "oxygens_on_one_Si": 16, "O_O_bonds": 0}, "structure_from_the_learned_potentials": {"cell_angstrom": [10.5, 10.5, 30.0], "elements": "O O O O O Si O Si O O O O Si O Si O Si O Si O O O O Si O Si Si Si O Si O O O Si O Si Si O Si Si O O Si O O Si O Si O O O O O O O Si Si O O O O Si O O O O O O Si O O Si O Hf O O O O Hf Hf O O Hf O O Hf O O Hf O Hf O O O O O Hf O Hf O O O O O O O Hf O O O Hf Hf Hf O O Hf O Hf Hf O O O Hf Hf Hf O O O O O O Hf Hf Hf O O Hf O O O O O O Hf Sn Sn O C O O O O Sn O O O O Sn O Sn Sn C O O O O O O", "tags": "000101110101011001100000000101101110000000101101110011000101111110111101122221211211221121212222121122221221211221121212221111222112111211111212111111111111111111111111", "positions_angstrom": [[1.98, 3.914, 8.13], [7.871, 2.614, 8.248], [5.545, 5.747, 6.752], [5.579, 8.557, 10.745], [4.013, 0.08, 6.172], [1.72, 1.615, 12.111], [3.704, 4.935, 10.843], [2.247, 4.416, 11.404], [9.98, 6.447, 5.37], [5.95, 2.374, 13.186], [4.756, 4.007, 8.519], [7.124, 0.746, 11.694], [0.583, 4.335, 8.859], [7.44, 9.801, 9.483], [4.367, 9.39, 11.43], [0.914, 9.46, 9.109], [7.845, 2.907, 6.633], [2.591, 2.836, 11.482], [2.126, 10.337, 9.687], [8.814, 4.104, 6.111], [8.344, 1.584, 5.797], [6.611, 7.559, 8.429], [1.002, 4.284, 5.716], [5.262, 9.753, 6.788], [1.362, 9.98, 6.595], [8.335, 0.04, 6.32], [10.143, 5.045, 6.21], [10.499, 7.944, 20.1], [5.351, 8.254, 6.164], [6.543, 5.646, 14.113], [2.514, 0.852, 13.279], [2.798, 0.661, 8.423], [8.43, 6.399, 11.542], [8.188, 10.466, 10.756], [4.626, 0.495, 11.593], [9.176, 7.733, 6.008], [5.084, 4.227, 6.95], [10.095, 8.07, 7.305], [2.203, 3.553, 6.542], [0.196, 9.522, 7.66], [6.27, 3.27, 6.382], [4.989, 9.603, 8.375], [5.77, 1.622, 11.764], [9.394, 0.018, 7.575], [9.062, 1.191, 10.215], [4.988, 4.226, 10.105], [2.123, 1.965, 6.237], [4.607, 6.496, 15.953], [8.988, 9.355, 11.584], [6.237, 5.255, 10.371], [6.756, 10.362, 6.659], [8.835, 9.25, 5.391], [3.048, 6.627, 16.147], [4.154, 8.735, 12.886], [10.26, 2.956, 9.032], [2.582, 0.539, 6.824], [6.294, 7.138, 6.881], [3.112, 9.291, 10.426], [7.734, 7.048, 6.201], [7.02, 4.707, 12.837], [8.349, 3.758, 10.699], [7.571, 5.083, 11.263], [7.022, 4.604, 15.309], [1.521, 2.689, 15.689], [1.416, 0.709, 10.825], [10.331, 5.324, 7.813], [5.476, 2.771, 10.666], [1.066, 4.86, 10.334], [8.803, 2.631, 9.578], [4.988, 5.9, 14.476], [3.7, 4.014, 6.133], [6.156, 8.861, 9.265], [9.343, 3.253, 14.761], [1.555, 7.33, 23.102], [5.053, 0.647, 24.63], [10.305, 0.96, 22.804], [5.052, 3.454, 24.568], [1.607, 2.246, 20.921], [8.556, 2.08, 23.097], [2.94, 1.537, 16.634], [1.5, 7.646, 20.898], [1.553, 0.647, 24.625], [2.644, 3.862, 20.053], [5.394, 7.98, 16.061], [5.056, 8.707, 24.576], [5.056, 7.331, 23.107], [2.613, 10.263, 15.953], [6.805, 1.485, 15.529], [3.306, 9.996, 24.202], [2.788, 0.024, 19.986], [10.306, 9.998, 24.2], [4.987, 7.44, 20.963], [3.304, 0.961, 22.81], [8.555, 5.895, 24.627], [5.05, 5.893, 24.63], [6.809, 8.739, 22.625], [7.459, 5.205, 17.342], [10.304, 6.213, 22.808], [6.474, 3.544, 20.515], [6.377, 7.659, 18.792], [1.553, 5.894, 24.623], [3.304, 6.214, 22.807], [1.551, 3.454, 24.563], [6.804, 6.215, 22.815], [0.581, 4.926, 16.325], [3.298, 3.484, 22.613], [10.302, 4.743, 24.192], [3.737, 7.981, 18.653], [10.304, 8.734, 22.622], [5.045, 2.153, 21.081], [0.852, 0.856, 19.679], [3.301, 4.744, 24.194], [5.053, 2.08, 23.101], [8.512, 9.266, 14.372], [5.303, 9.812, 19.912], [6.806, 9.997, 24.206], [8.117, 2.343, 20.71], [1.553, 2.079, 23.094], [7.014, 8.522, 20.49], [1.558, 8.705, 24.571], [8.553, 3.456, 24.566], [10.3, 3.485, 22.609], [0.124, 3.18, 17.402], [5.265, 9.127, 17.804], [7.921, 1.198, 19.063], [6.222, 2.247, 18.869], [6.803, 3.488, 22.615], [6.805, 0.965, 22.816], [8.556, 8.706, 24.579], [4.598, 4.635, 20.46], [4.42, 0.424, 17.665], [6.803, 4.745, 24.199], [4.865, 6.159, 19.203], [3.29, 8.674, 20.503], [8.684, 3.722, 17.519], [8.559, 0.648, 24.627], [8.843, 7.903, 12.894], [2.866, 5.6, 18.842], [0.93, 3.965, 18.947], [0.154, 9.533, 19.812], [0.194, 7.084, 18.721], [3.313, 8.738, 22.62], [8.214, 6.871, 16.751], [8.556, 7.333, 23.107], [3.183, 9.774, 14.198], [7.502, 2.899, 14.266], [8.93, 7.61, 20.719], [0.774, 7.811, 14.687], [5.318, 5.628, 17.165], [7.298, 7.055, 14.051], [3.456, 2.703, 18.684], [7.13, 9.817, 17.303], [0.714, 3.693, 14.164], [4.651, 2.083, 15.536], [9.739, 1.585, 18.595], [10.375, 7.164, 13.968], [1.748, 4.879, 12.916], [7.579, 8.494, 15.856], [1.614, 8.461, 13.974], [1.493, 6.336, 17.408], [4.487, 1.168, 19.506], [5.538, 1.194, 15.282], [0.406, 2.298, 12.761], [6.822, 5.12, 19.281], [0.722, 7.786, 15.945], [7.953, 10.133, 20.149], [5.254, 0.034, 14.854], [1.429, 1.371, 17.878]]}, "structure_after_r2SCAN": {"cell_angstrom": [10.5, 10.5, 30.0], "elements": "O O O O O Si O Si O O O O Si O Si O Si O Si O O O O Si O Si Si Si O Si O O O Si O Si Si O Si Si O O Si O O Si O Si O O O O O O O Si Si O O O O Si O O O O O O Si O O Si O Hf O O O O Hf Hf O O Hf O O Hf O O Hf O Hf O O O O O Hf O Hf O O O O O O O Hf O O O Hf Hf Hf O O Hf O Hf Hf O O O Hf Hf Hf O O O O O O Hf Hf Hf O O Hf O O O O O O Hf Sn Sn O C O O O O Sn O O O O Sn O Sn Sn C O O O O O O", "tags": "000101110101011001100000000101101110000000101101110011000101111110111101122221211211221121212222121122221221211221121212221111222112111211111212111111111111111111111111", "positions_angstrom": [[1.98, 3.914, 8.13], [7.871, 2.614, 8.248], [5.545, 5.747, 6.752], [5.576, 8.578, 10.749], [4.013, 0.08, 6.172], [1.564, 1.594, 12.187], [3.586, 4.89, 10.855], [2.149, 4.381, 11.485], [9.98, 6.447, 5.37], [5.672, 2.3, 13.296], [4.756, 4.007, 8.519], [7.002, 0.849, 11.677], [0.583, 4.335, 8.859], [7.404, 9.849, 9.486], [4.301, 9.341, 11.402], [0.914, 9.46, 9.109], [7.845, 2.907, 6.633], [2.558, 2.818, 11.762], [2.098, 10.371, 9.682], [8.814, 4.104, 6.111], [8.344, 1.584, 5.797], [6.611, 7.559, 8.429], [1.002, 4.284, 5.716], [5.262, 9.753, 6.788], [1.362, 9.98, 6.595], [8.335, 0.04, 6.32], [10.143, 5.045, 6.21], [9.495, 7.509, 19.607], [5.351, 8.254, 6.164], [6.113, 5.491, 13.842], [2.112, 0.643, 13.388], [2.798, 0.661, 8.423], [8.222, 6.416, 11.473], [8.085, 10.547, 10.782], [4.506, 0.431, 11.712], [9.176, 7.733, 6.008], [5.084, 4.227, 6.95], [10.095, 8.07, 7.305], [2.203, 3.553, 6.542], [0.196, 9.522, 7.66], [6.27, 3.27, 6.382], [4.989, 9.603, 8.375], [5.6, 1.622, 11.83], [9.394, 0.018, 7.575], [9.021, 1.227, 10.255], [4.873, 4.215, 10.108], [2.123, 1.965, 6.237], [3.891, 6.015, 15.521], [8.815, 9.416, 11.65], [6.109, 5.259, 10.286], [6.756, 10.362, 6.659], [8.835, 9.25, 5.391], [2.334, 5.824, 15.699], [3.972, 8.547, 12.761], [10.26, 2.956, 9.032], [2.582, 0.539, 6.824], [6.294, 7.138, 6.881], [3.08, 9.296, 10.37], [7.734, 7.048, 6.201], [6.81, 4.612, 12.666], [8.294, 3.807, 10.619], [7.43, 5.062, 11.184], [6.631, 4.562, 15.112], [1.148, 2.597, 15.595], [1.412, 0.786, 10.804], [10.331, 5.324, 7.813], [5.299, 2.766, 10.733], [1.021, 4.799, 10.355], [8.796, 2.654, 9.572], [4.509, 5.514, 14.092], [3.7, 4.014, 6.133], [6.155, 8.869, 9.259], [9.026, 2.62, 14.782], [0.496, 6.894, 22.709], [3.994, 0.211, 24.237], [9.246, 0.525, 22.41], [3.993, 3.018, 24.175], [0.566, 1.776, 20.474], [7.497, 1.644, 22.704], [2.22, 1.158, 16.469], [0.442, 7.23, 20.485], [0.494, 0.212, 24.232], [1.676, 3.387, 19.687], [4.41, 7.622, 15.629], [3.998, 8.272, 24.183], [3.997, 6.895, 22.714], [2.386, 9.682, 15.899], [6.238, 1.299, 15.685], [2.247, 9.56, 23.808], [1.763, -0.456, 19.553], [9.248, 9.562, 23.806], [3.928, 6.937, 20.557], [2.246, 0.526, 22.417], [7.496, 5.459, 24.234], [3.991, 5.458, 24.237], [5.75, 8.303, 22.232], [6.758, 5.15, 17.203], [9.246, 5.778, 22.415], [5.57, 3.136, 20.135], [5.334, 7.294, 18.366], [0.494, 5.458, 24.23], [2.246, 5.778, 22.414], [0.492, 3.019, 24.17], [5.745, 5.779, 22.422], [-0.248, 4.708, 15.805], [2.239, 3.048, 22.22], [9.243, 4.308, 23.799], [2.675, 7.525, 18.212], [9.246, 8.299, 22.229], [4.04, 1.802, 20.736], [-0.127, 0.41, 19.149], [2.242, 4.308, 23.801], [3.995, 1.644, 22.708], [7.894, 9.204, 14.322], [4.199, 9.281, 19.665], [5.747, 9.561, 23.813], [7.168, 1.9, 20.328], [0.495, 1.643, 22.701], [6.003, 8.111, 20.086], [0.499, 8.27, 24.178], [7.495, 3.02, 24.173], [9.241, 3.049, 22.216], [-0.779, 2.72, 16.92], [4.129, 8.719, 17.359], [6.911, 0.745, 18.608], [5.286, 1.88, 18.564], [5.744, 3.052, 22.222], [5.746, 0.529, 22.423], [7.498, 8.271, 24.186], [3.648, 4.147, 20.007], [3.753, 0.15, 17.483], [5.744, 4.309, 23.806], [3.939, 5.712, 18.821], [2.267, 8.198, 20.115], [7.888, 3.56, 17.146], [7.501, 0.212, 24.234], [8.39, 7.915, 12.824], [1.978, 5.123, 18.454], [0.061, 3.521, 18.453], [-0.886, 9.103, 19.285], [-0.707, 6.598, 18.275], [2.255, 8.302, 22.227], [7.442, 6.831, 16.542], [7.497, 6.898, 22.714], [2.88, 9.453, 14.058], [7.12, 2.691, 14.537], [7.932, 7.188, 20.204], [0.413, 7.644, 14.492], [4.648, 5.268, 16.792], [6.686, 7.002, 13.816], [2.45, 2.133, 18.368], [6.136, 9.484, 17.149], [0.418, 3.742, 14.148], [4.057, 1.715, 15.445], [8.739, 1.216, 18.115], [9.911, 7.117, 13.845], [1.539, 4.898, 12.924], [6.711, 8.374, 15.596], [1.287, 8.193, 13.746], [0.758, 5.959, 17.038], [3.532, 0.666, 19.323], [5.025, 0.932, 15.292], [0.224, 2.354, 12.714], [5.951, 4.827, 19.064], [0.433, 7.608, 15.757], [6.857, 9.767, 19.839], [4.89, -0.241, 14.802], [0.427, 0.816, 17.283]]}, "run_times": ["melt and quench of 2 cells with the learned potential PET-MAD, 64 runs (168 atoms): 2,251 to 5,944 s each on 4 vCPUs (AMD EPYC, Intel Xeon).", "r²SCAN relaxation, 119 runs (168 atoms): 182 to 920 s each on 16 vCPUs (AMD EPYC, Intel Xeon).", "HSE06 single point, 4 runs (168 atoms): 528 to 928 s each on 16 vCPUs (AMD EPYC, Intel Xeon)."]}